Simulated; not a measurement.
{"formula": "BaRhZn", "space_group": "P-6m2", "property": "optical response and colour of a metal", "method": {"name": "r²SCAN", "program": "dft", "known_error": "In our tests on 21 metals, its reflectance near 633 nm missed the measured one by 4 percentage points in the median, but by 19 to 28 in copper, TiN and AuAl₂, and in an earlier test by 38 in VN."}, "notes": ["The spectrum is that of independent particles, without local fields or spin–orbit coupling. The free electrons' damping isn't calculated, but taken as 0.1 eV. The transitions between bands are smeared by 0.1 eV, and their lifetimes, which would smooth peaks and dips, are left out.", "A reflectance is a flat surface's at normal incidence, and the colour is that of its mirror reflection in daylight. They and ε are means over polarisations. The film is free-standing and has that mean ε, and the sunlight is AM1.5G. The sphere is far smaller than the wavelength, and a value for a range is a mean over photon energy. The dip is the lowest clear local minimum from 390 to 750 nm, and its place is only rough.", "The lowest plasmon is taken as the first energy at which ε₁ rises through zero with an ε₂ under 2, or under 5 if that zero is sharp. The strongest peak of energy loss can lie far higher."], "caution": "The crystal's structure or ground state is in some doubt; see the notes after the results.", "values": {"unscreened_plasma_energy_of_free_electrons_eV": 3.99, "least_unscreened_plasma_energy_over_polarisations_eV": 2.46, "polarisation_of_plasmon_and_onset": "across c", "lowest_plasmon_eV": 5.78, "interband_onset_eV": null, "reflectance_percent": {"450 nm": 48, "550 nm": 51, "633 nm": 50, "650 nm": 52}, "permittivity_at_633_nm": {"ε1": 1.7, "ε2": 16}, "dip_in_reflectance": {"wavelength_nm": 460, "reflectance_percent": 48}, "interband_ε2": {"0.5 eV": 8.4, "0.75 eV": 7.8, "1 eV": 13, "1.25 eV": 23, "1.5 eV": 21, "2 eV": 16, "3 eV": 15, "5 eV": 2.1}, "colour_CIELAB": {"L*": 76, "a*": 0, "b*": 1, "C*": 1}, "sunlight_absorbed_by_an_opaque_piece_percent": 48, "daylight_through_a_10_nm_film_percent": 27, "width_of_hyperbolic_range_eV": 0.1, "absorption_of_a_small_sphere_in_water_um2_per_um3": {"400 to 700 nm": 16, "700 to 1350 nm": 5.4}, "mean_interband_ε2_from_800_to_2500_nm": 15}, "structure": {"cell": {"a": 4.324, "c": 4.694}, "sites": [["Ba", "1a", 0, 0, 0], ["Rh", "1d", "1/3", "2/3", 0.5], ["Zn", "1f", "2/3", "1/3", 0.5]], "relaxed_in": "r²SCAN", "starting_structure": "a calculated one from the Alexandria database"}, "ground_state": {"method": "r²SCAN", "program": "dft", "energy_above_hull_meV_per_atom": 73, "magnetic_order": "none"}, "notes_on_the_results": {"notes": ["The free electrons' plasma energy is 3.99 eV (4.6 across c and 2.5 along c). The plasmon is given for light polarised across c, where the crystal conducts best. That polarisation's ε₁ first rises through zero at 0.91 eV, but with an ε₂ of 15 that is too damped to count as a plasmon. The lowest zero that is sharp, or has little loss, is the plasmon at 5.78 eV. By axis, the lowest plasmons are: 5.78 eV (a zero at 0.91 eV is too damped) across c and 4.60 eV (a zero at 0.56 eV is too damped) along c.", "Up to 8 eV, the mean ε₂ of the transitions between bands has local peaks of 23 at 1.3 eV and 4.0 at 6.2 eV. For light polarised across c, the ε₂ of the transitions between bands is already over 1 at 0.3 eV, the lowest energy that is looked at, so no onset is given. A clear window, in which it stays under 1 just above the plasmon, is looked for only where the plasmon lies under 5 eV.", "At 633 nm, by axis, ε is −2.3 + 16i across c and 9.8 + 17i along c. Depending on the polarisation, it reflects 53% across c and 46% along c, a contrast of 7 points.", "Between 0.5 and 5 eV, a small sphere of it in water absorbs with its most prominent peak at 4.75 eV, where its cross-section for each volume is 165 μm² per μm³ and ε is −3.0 + 2.1i for the polarisation that absorbs most. The sphere's plasmon needs ε₁ near −3.5 and a small ε₂.", "From 0.63 eV to 0.73 eV the crystal is hyperbolic: ε₁ is negative for one polarisation and positive for another, and in both larger in size than ε₂. The loss matters least at 0.65 eV, where ε is −26 + 18i across c and 5.6 + 3.9i along c. Its lower end is set by the positive ε₁, and just beyond it ε is 3.9 + 4.1i along c. Its upper end is set by the negative ε₁, and just beyond it ε is −15 + 15i across c.", "The remaining notes are on the crystal's structure and ground state.", "Another structure of this formula, one from Alexandria in space group P4/nmm, lies 38 meV per atom below the crystal."]}, "run_times": {"this_property": ["r²SCAN single point with independent-particle optics (3 atoms, 900 k-points, 52 bands, k·p interpolation between the k-points): 50 s on 4 vCPUs (Intel Xeon)."]}}